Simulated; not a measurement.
{"formula": "Cs5AsSe4F2", "space_group": "Amm2", "property": "effective masses", "method": {"name": "r²SCAN+rVV10 without spin–orbit coupling or phonons, as the bare bands' conductivity masses, averaged over each edge's carriers at 300 K", "program": "The DFT code and BoltzTraP2 26.3.1", "known_error": "We have no test on bands as narrow as its holes', whose masses depend strongly on the functional, and whose real carriers often hop as small polarons, while in our tests the electrons' masses of 12 semiconductors were 8% off HSE06's."}, "notes": ["A carrier's mass is the harmonic mean over directions.", "The distance to the next band is the least at one k-point, among the states within 0.1 eV of the edge.", "A density-of-states mass gives the effective density of states at 300 K, and can lie under the conductivity mass where a band isn't parabolic.", "Values are capped at 50 mₑ. A heavier mass is only rough, and the interpolation's noise can make it far too light.", "Coordinates of k are in the reciprocal axes of the conventional cell.", "The remaining notes are on the crystal's structure and ground state.", "The gap in r²SCAN+rVV10 is typically 20 to 30% too narrow, by our tests."], "values": {"electron_mass_mₑ": 0.92, "electron_masses_by_direction_mₑ": {"along a": 0.69, "along b": 1.0, "along c": 1.2}, "electron_density_of_states_mass_mₑ": 0.91, "effective_density_of_conduction_states_at_300_K_per_cm3": 2.2e+19, "conduction_bottom_at": "zone-boundary point k = (0, 1, 0)", "distance_to_the_next_conduction_band_eV": 1.71, "hole_mass_mₑ": 13, "hole_masses_by_direction_mₑ": {"along b": 6.6, "along c": 15, "along a": "over 50"}, "hole_density_of_states_mass_mₑ": 9.9, "effective_density_of_valence_states_at_300_K_per_cm3": 7.9e+20, "valence_top_at": "zone-boundary point k = (0.5, 1, 0)", "distance_to_the_next_valence_band_eV": 0.05}, "structure": {"cell": {"a": 9.119, "b": 12.535, "c": 7.984}, "sites": [["Cs", "2a", 0, 0, 0], ["Cs", "8f", 0.2207, 0.2029, 0.3727], ["As", "2b", 0.5, 0, 0.879], ["Se", "4c", 0.2921, 0, 0.7094], ["Se", "4e", 0.5, 0.1462, 0.0558], ["F", "4d", 0, 0.2136, 0.11]], "relaxed_in": "r²SCAN+rVV10", "starting_structure": "a calculated one from the Alexandria database"}, "ground_state": {"method": "r²SCAN+rVV10", "program": "dft", "energy_above_hull_meV_per_atom": 87, "magnetic_order": "none"}, "notes_on_the_results": {"notes": ["The valence band comes within 0.02 eV of its top at the zone-boundary point k = (0, 1, 0) too.", "Holes, whose edge lies at the zone-boundary point k = (0.5, 1, 0): 6.61 mₑ along b, 15.3 along c and 56 along a, with a harmonic mean of 12.8. Their band comes within 0.02 eV of that edge at the zone-boundary point k = (0, 1, 0), where the gap counts as direct. Their density-of-states mass, with all bands and valleys, is 9.93 mₑ. At the edge's own wavevector, the next band lies 0.21 eV lower. Among the states within 0.1 eV of the edge, that vertical distance falls to about 0.05 eV."]}, "run_times": {"this_property": ["r²SCAN+rVV10 single point with band energies, 5 runs (12 atoms, 3×3×3 k-mesh): from 10 s (bands at 32 k-points) to 63 s (bands at 320 k-points) on 16 vCPUs (Intel Xeon), summing to 3.3 min.", "BoltzTraP2, band interpolation and Boltzmann transport (12 atoms, 5 bands, 219 irreducible k-points): 3 s on 4 vCPUs (AMD EPYC).", "Together these used 53 vCPU-minutes."]}}